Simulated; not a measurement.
{"formula": "HfCoGa5", "space_group": "P4/mmm", "property": "plasma frequency and Fermi velocity", "method": {"name": "r²SCAN", "program": "The DFT code and BoltzTraP2 26.3.1", "known_error": "In our tests on 28 metals, its plasma frequencies missed the measured ones by 13% in the median and were mostly too high, most of all in the magnets Fe and FeSn, at 1.7 and 2.6 times the measured."}, "notes": ["BoltzTraP2 interpolated the bands from 432 irreducible k-points. The sums over the Fermi surface are at 300 K, without spin–orbit coupling. The plasma frequency is Drude's, unscreened. All electrons are taken to have one mean free path λ, which isn't calculated. Correlations that make electrons heavier are left out."], "values": {"plasma_frequency_eV": 5.26, "rms_fermi_velocity_1e5_m_per_s": 7.43, "resistivity_times_mean_free_path_1e-16_ohm_m2": 13.7, "lowest_plasma_frequency_eV": 3.28, "highest_plasma_frequency_eV": 6.01, "resistivity_times_mean_free_path_along_best_axis_1e-16_ohm_m2": 10.7, "resistivity_times_mean_free_path_along_worst_axis_1e-16_ohm_m2": 30.9}, "structure": {"cell": {"a": 4.097, "c": 6.529}, "sites": [["Hf", "1a", 0, 0, 0], ["Co", "1b", 0, 0, 0.5], ["Ga", "1c", 0.5, 0.5, 0], ["Ga", "4i", 0, 0.5, 0.3035]], "relaxed_in": "r²SCAN", "starting_structure": "a calculated one from the Materials Project"}, "ground_state": {"method": "r²SCAN", "program": "dft", "energy_above_hull_meV_per_atom": 0, "magnetic_order": "none"}, "notes_on_the_results": {"notes": ["The plasma frequency is 6.01 eV in the ab plane and 3.28 along c, with a root mean square of 5.26. On their own k-mesh, these sums have 0.30 states per eV and atom at the Fermi level.", "The resistivity times λ is 10.7 × 10⁻¹⁶ Ω m² in the ab plane and 30.9 along c, with a harmonic mean of 13.7."]}, "run_times": {"this_property": ["r²SCAN single point with band energies, 2 runs (7 atoms, 384 k-points): 15 s (bands at 75 k-points) and 16 s (bands at 180 k-points) on 4 vCPUs (AMD EPYC).", "r²SCAN single point with band energies, 3 runs (7 atoms, 384 k-points): from 6 s (bands at 320 k-points) to 9 s (bands at 432 k-points) on 16 vCPUs (AMD EPYC), summing to 23 s.", "BoltzTraP2, band interpolation and Boltzmann transport, 3 runs (7 atoms, 5 bands): from 7 s (180 irreducible k-points) to 10 s (432 irreducible k-points) on 4 vCPUs (Intel Xeon), summing to 25 s.", "Together these used 9.9 vCPU-minutes."]}}